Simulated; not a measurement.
{"title": "Si dissolved in Mo", "series": ["Guests in Mo, on the host's site", "Si in elemental metals, on the host's site"], "method": "Plane-wave PAW DFT in our DFT code, in a neutral periodic cell of the ideal crystal, of fixed size, at 0 K, with no zero-point energy or spin–orbit coupling. The learned potential PET-OMat-S 1.0 proposed starting structures, and gives none of the values. r²SCAN relaxed them with quicker settings: a 2×2×2 k-mesh, a smearing of 0.2 eV, coarser grids, larger cores for a host's late metals, and plane waves that fade out around 390 eV. r²SCAN's energies are single points at those structures, on a 5×5×5 mesh (interpolated from a coarser one) with that cutoff at 450 eV and a search for lower electronic and magnetic states, and are extrapolated from a smearing of 0.1 eV to none. PBEsol, RPBE and optB86b-vdW gave single points on the coarse mesh, with spin only where r²SCAN has moments and with those structures stretched to each one's own lattice, and take r²SCAN's correction for the mesh.", "definitions": "A solution energy is that of putting one guest atom in the crystal, and is positive where that costs energy. The guest comes from diamond-cubic Si. A removed host atom joins the host. A relaxation volume is by how much the defect would swell a free crystal, from the cell's pressure. The strain energy is roughly what that swelling would take off the solution energy, and hasn't been taken off. A route's highest saddle includes the making of any vacancy, and so is its activation energy in equilibrium, along its easiest direction. Routes and sites that aren't listed aren't compared, and may be lower.", "known_errors": "These solution energies haven't been checked against measurements. In metals, solutes' activation energies by vacancies were on average 6% off the measured ones, and their differences 74%. That misses our mark for the differences. In tests, a final mesh 1.6 times as dense moved 9 solution energies by 0.03 eV on average (0.9% of their size, and 0.06 eV at most). Cells of twice the size moved 15 solution energies by 0.05 eV on average (1.4% of their size, and 0.19 eV at most). VASP in our DFT code's place moved 9 solution energies by 0.01 eV on average (0.3% of their size, and 0.03 eV at most).", "host": {"name": "Mo", "structure": "body-centred cubic", "space_group": "Im-3m (229)", "r²SCAN lattice constants, Å": [3.151, 3.151, 3.151], "r²SCAN bulk modulus, GPa": 273, "supercell": "108 sites, at least 13.37 Å from their images"}, "sites": {"on the Mo site": {"solution energy, eV": {"r²SCAN": -0.52, "PBEsol": -0.77, "RPBE": -0.48, "optB86b-vdW": -0.57}, "agreement": "r²SCAN, PBEsol, RPBE and optB86b-vdW put it from -0.77 to -0.48 eV, a spread of 56% of r²SCAN's value.", "in r²SCAN": {"guest's nearest atoms' distances, Å": {"Mo": [2.73, 2.73, 2.74, 2.74, 2.74, 2.74, 2.74, 2.74, 3.11, 3.11, 3.11, 3.11, 3.12, 3.12]}, "guest's Bader charge, e": -0.55, "guest's Bader volume, Å³": 15.6, "guest's moment, μB": 0.0, "relaxation volume, Å³": -3.7, "those distances in the perfect crystal, Å": {"Mo": [2.73, 2.73, 2.73, 2.73, 2.73, 2.73, 2.73, 2.73, 3.15, 3.15, 3.15, 3.15, 3.15, 3.15]}, "guest's distance from the site, Å": 0.0, "largest move of a host atom, Å": 0.04, "strain energy of the fixed cell, eV": 0.01, "atoms around the guest (x y z from it, Å)": "Mo 1.58 1.58 1.58; Mo 1.58 -1.58 1.58; Mo -1.58 -1.58 1.58; Mo -1.58 1.58 1.58; Mo 1.58 -1.58 -1.58; Mo 1.58 1.58 -1.58; Mo -1.58 -1.58 -1.58; Mo -1.58 1.58 -1.58; Mo 0.00 0.00 3.11; Mo 3.11 0.00 0.00; Mo -3.11 0.00 0.00; Mo 0.00 0.00 -3.11; Mo 0.00 -3.12 0.00; Mo 0.00 3.12 0.00"}}}, "compared": {"each route's highest saddle over the guest on its lowest site, eV": {"by vacancies": {"r²SCAN": 4.32, "PBEsol": 4.14, "RPBE": 3.86, "optB86b-vdW": 4.0}}}, "run_times": ["r²SCAN relaxation of the perfect supercell, in our DFT code (108 atoms): 127 s on 16 vCPUs (AMD EPYC).", "r²SCAN single points at the full cutoff, on the fine mesh with a search for lower electronic states, and on the coarse mesh, in our DFT code (108 atoms): 882 s on 16 vCPUs (AMD EPYC).", "single points in PBEsol, RPBE, optB86b-vdW, in our DFT code, 2 runs (108 atoms): 174 to 289 s each on 8 vCPUs (AMD EPYC).", "relaxations of a reference crystal or molecule in each functional, in our DFT code, 4 runs (1 to 8 atoms): 5 to 13 s each on 8 vCPUs (AMD EPYC).", "a search for single sites' forms with the learned potential PET-OMat-S 1.0, which only proposes structures (108 atoms): 35 s on 4 vCPUs (Intel Xeon).", "r²SCAN relaxations of one site, in our DFT code (108 atoms): 141 s on 8 vCPUs (Intel Xeon).", "r²SCAN single points at the full cutoff, on the fine mesh with a search for lower electronic states, and on the coarse mesh, in our DFT code (108 atoms): 846 s on 32 vCPUs (AMD EPYC)."]}